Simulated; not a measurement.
{"formula": "Y5Al2Te", "space_group": "I4/mcm", "property": "Bader charges", "method": {"name": "r²SCAN, with Bader's analysis of the density", "program": "our DFT code", "known_error": "In our tests on over 100 crystals, our DFT code's and VASP's mean charges of an element differed by 0.01 e in the median, and by about 0.3 e at most, in perchlorates, where our DFT code's match a calculation with all the electrons."}, "notes": ["Sites are numbered by element in the order of the structure's list, and are given only where an element's atoms differ by 0.05 e or more.", "A Bader charge is not an oxidation state: in a salt it's usually smaller, and in an alloy it also counts how the atoms share the space.", "Our own script averages the atoms' charges, and gives any maximum of the density on a bond between two like atoms of a non-metal or metalloid to those atoms.", "Electrons between the atoms, as in an electride, count as an atom's unless the density has a maximum there.", "The values leave out spin–orbit coupling.", "The remaining notes are on the crystal's structure and ground state.", "r²SCAN can give a metal moments that are too large, or that the real one lacks, and can choose the wrong order."], "values": {"mean_charges_e": {"Y": 1.22, "Al": -2.04, "Te": -1.82}, "charges_of_unlike_sites_e": {"Y1": 1.26, "Y2": 1.21}, "mean_basin_volumes_Å3": {"Y": 20.9, "Al": 34.8, "Te": 41.7}, "electrons_outside_the_atoms_per_formula_unit": 0.2}, "structure": {"cell": {"a": 7.925, "c": 13.891}, "sites": [["Y", "4c", 0, 0, 0], ["Y", "16l", 0.1628, 0.6628, 0.1459], ["Al", "8h", 0.3734, 0.8734, 0], ["Te", "4a", 0, 0, 0.25]], "relaxed_in": "r²SCAN", "starting_structure": "a calculated one from the Alexandria database"}, "ground_state": {"method": "r²SCAN", "program": "our DFT code", "energy_above_hull_meV_per_atom": 44, "magnetic_order": "ferromagnetic"}, "notes_on_the_results": {"notes": ["The density has maxima away from the nuclei, whose 0.20 electrons per formula unit belong to no atom."]}, "run_times": {"this_property": ["Our DFT code, r²SCAN single point with Bader charges (16 atoms, 200 k-points, spin-polarised): 49 s on 16 vCPUs (Intel Xeon)."]}}